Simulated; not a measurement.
{"formula": "Bi2Pd2O7", "space_group": "Fd-3m", "property": "quasiparticle band gap", "method": {"name": "G₀W₀ from r²SCAN with the DFT code's correction for the incomplete basis, without phonons or spin–orbit coupling, but for the values that name the coupling", "program": "The DFT code, with the basis correction from", "known_error": "In our tests on 13 compounds of Ru, Pd, Os, Ir or Pt, G₀W₀ from r²SCAN with the basis correction and the self-energy's diagonal alone missed 8 measured band gaps by 0.1 eV on average (by 13% in the median) and by 0.3 at worst, and was too wide in 5 and too narrow in 3. It lay from 0.12 eV below to 0.54 eV above the 5 measured optical gaps, which excitons can lower, and differed from them by 10% in the median. Spin–orbit coupling was included in those tests. No compound in those tests contains O, or has a measured gap over 2 eV, so the error may be larger here. In our tests on nine simple compounds of Tl, Pb or Bi, with an extrapolated basis, G₀W₀ from r²SCAN was 0.3 eV too wide on average with spin–orbit coupling."}, "notes": ["For the gap with spin–orbit coupling, each band edge is moved as the coupling moves it in r²SCAN.", "Coordinates of k are in the reciprocal axes of the conventional cell."], "caution": "Some of these results are doubtful; see the notes after them.", "values": {"band_gap_eV": 1.34, "gap_type": "direct, or nearly so", "valence_top_at": "Γ", "conduction_bottom_at": "Γ", "least_direct_gap_eV": 1.34, "numerical_error_eV": 0.25, "quasiparticle_weight_at_valence_top": 0.72, "quasiparticle_weight_at_conduction_bottom": 0.71, "gap_between_the_same_states_in_r²SCAN_eV": 0.66, "gap_between_the_same_states_with_bare_exchange_eV": 8.2, "band_gap_with_spin_orbit_eV": 1.24, "least_direct_gap_with_spin_orbit_eV": 1.24}, "structure": {"origin_choice": 2, "cell": {"a": 10.387}, "sites": [["Bi", "16c", 0, 0, 0], ["Pd", "16d", 0.5, 0.5, 0.5], ["O", "8a", 0.125, 0.125, 0.125], ["O", "48f", 0.4192, 0.125, 0.125]], "relaxed_in": "r²SCAN", "starting_structure": "a calculated one from the Alexandria database"}, "ground_state": {"method": "r²SCAN", "program": "dft", "energy_above_hull_meV_per_atom": 27, "band_gap_eV": 0.66, "band_gap_with_spin_orbit_eV": 0.56, "magnetic_order": "none"}, "notes_on_the_results": {"notes": ["Other k-points, in another valley or along a flat band, lie so near an edge in energy that whether the gap is direct is too close to tell. Taken at face value, the valence band is 0.03 eV lower at a point near k = (0.25, 0.25, 0.25) than at Γ.", "On 64 k-points, with the screening and the empty bands cut off at 100 eV, G₀W₀'s gap is an unconverged 1.31 eV between the final edge states. Extrapolating the mesh, from 16 and 64 points, changes that by 0.00 eV. The DFT code's own correction for the incomplete basis, taken from two further runs on that finer mesh, one without it and one with it and with the program's own choice of bands and screening cutoff, changes it by +0.03 eV. The numerical error is about ±0.25 eV, mostly from the basis. The basis's share of that error isn't measured for this crystal, but is taken as 40% of the correction, and at least 0.25 eV.", "The compact d levels of Pd converge very slowly with the basis in GW, so where they form a band edge, the gap rests on the DFT code's correction for that basis, and may be off by a few tenths of an eV. Its accuracy isn't established for Pd, where the error may be larger.", "With the coupling, r²SCAN's least direct gap is 0.56 eV. Its bands are taken not to be inverted, since the states on the gap's two sides don't exchange their weights on the elements.", "As is usual, this G₀W₀ takes only the self-energy's diagonal, and linearises the quasiparticle equation. The weights Z are from the runs without the basis correction.", "The DFT code gives the quasiparticle levels and their correction for the basis, and our own scripts extrapolate them in k-points and interpolate them onto a denser mesh of k-points."]}, "run_times": {"this_property": ["G₀W₀@r²SCAN quasiparticle energies with their ground state (22 atoms, 16 k-points, 744 bands, 100 eV screening cutoff): 29 s on 4 vCPUs (Intel Xeon).", "G₀W₀@r²SCAN quasiparticle energies with their ground state (22 atoms, 4×4×4 k-mesh, 744 bands, 100 eV screening cutoff): 30 s on 16 vCPUs (Intel Xeon).", "r²SCAN single point with band energies, 2 runs (22 atoms): 13 s (4×4×4 k-mesh, bands at 9 k-points) and 14 s (5×5×5 k-mesh, bands at 3 k-points) on 4 vCPUs (Intel Xeon).", "G₀W₀@r²SCAN quasiparticle energies without the basis correction, with their ground state (22 atoms, 4×4×4 k-mesh, 744 bands, 100 eV screening cutoff): 2.7 min on 4 vCPUs (Intel Xeon).", "G₀W₀@r²SCAN quasiparticle energies with the basis correction, with their ground state (22 atoms, 4×4×4 k-mesh, 498 bands, 100 eV screening cutoff): 2.9 min on 4 vCPUs (Intel Xeon).", "r²SCAN+SOC single point with band energies, 2 runs (22 atoms, 4×4×4 k-mesh): 20 s (bands at 9 k-points) and 26 s (with a search for the band edges over many further k-points) on 16 vCPUs (Intel Xeon).", "Together these used 47 vCPU-minutes."]}}